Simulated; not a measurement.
{"material": "amorphous SiO₂/largely crystalline HfO₂ with an oxide layer of 75% Y and 25% Li", "family": "dipole layers between amorphous silica and largely crystalline hafnia", "design": {"dopant": "Li", "codopant": "Y", "share": 75}, "added_cations_1e14_per_cm2": {"Li": 1.81, "Y": 5.44}, "method": "Learned potentials made this structure. NEP89 quenched the two films, and PET-MAD relaxed them, and then, with every mass set to 25 u, melted the middle of the stack at 5000 K, held it at 3200 K for 4.5 ps, cooled it to 1400 K in 9 ps and then to 100 K, and relaxed it. r²SCAN at 500 eV (PAW, Γ point, dipole correction) then relaxed it for up to 12 steps, towards 0.12 eV/Å. Atoms tagged 0 stayed where the potentials put them, and those tagged 2 moved as one body. The undoped stacks' and crystalline oxides' values were calculated beforehand in the DFT code, with the same PAW files. A threshold shift is the vacuum step of a blank, which is the same stack with a layer of HfO₂, less this stack's.", "check_against_measurements": "This method missed its check: for six elements, differences between mean shifts were 0.32 V off, where 0.25 was allowed and predicting no change gives 0.44. That supports a large change's direction, and not its size. The other quantities are unchecked. No measured shift was compared for Li. Measured with Y alone, in other stacks: −0.14 V for 0.1 nm of its oxide, and −0.22 V for 0.7 nm (Zheng et al., IEEE Transactions on Electron Devices, 2022).", "limits": "There is no silicon channel, gate metal or fixed charge, and the layer was put at the interface by hand. The potentials have no explicit long-range electrostatics. PET-MAD's energies favour large dipoles more than r²SCAN's do, so it probably exaggerates differences between layers. The slab's free faces can set its gap. The melt's height is fixed by an assumed volume for each oxide, which the added thickness mostly repeats.", "note": "This is one small glass. Its step scatters from glass to glass by 0.6 to 1.2 V, depending on the layer, so only the mean of many is a prediction. A state's shares are as the DFT code divides it among the atoms, and another division would give other shares.", "zero_of_the_shifts": "The blank only adds HfO₂ to HfO₂, which should shift nothing, yet its vacuum step lies 0.26 ± 0.05 V from that of the stack with no layer, for an unknown cause. So the zero of these shifts is unsure by about that much, and those from the blank were mostly more negative than the measured ones.", "threshold_shift_of_all_cells_V": {"mean": -0.529, "standard_error": 0.073, "cells": 128, "mean_from_the_stack_with_no_layer": -0.265}, "r2SCAN": {"vacuum_step_hafnia_less_silica_eV": -3.31, "slab_gap_eV": 2.388, "highest_filled_state_shares": {"Si": 0.04, "O": 0.94, "Hf": 0.0, "Li": 0.0, "Y": 0.02}, "lowest_empty_state_shares": {"Si": 0.0, "O": 0.39, "Hf": 0.6, "Li": 0.0, "Y": 0.0}, "threshold_shift_V": 1.218, "largest_force_left_eV_per_angstrom": 0.067, "dopants": {"Li": {"effective_coordination_number": 3.5, "oxygen_bond_angstrom": 2.043, "share_of_its_oxygens_on_Si": 0.5, "share_of_its_oxygens_on_Hf": 0.88}, "Y": {"effective_coordination_number": 5.12, "oxygen_bond_angstrom": 2.263, "share_of_its_oxygens_on_Si": 0.43, "share_of_its_oxygens_on_Hf": 0.7}}, "Si_O_Si_bridges": 38, "oxygens_on_one_Si": 20, "O_O_bonds": 0}, "structure_from_the_learned_potentials": {"cell_angstrom": [10.5, 10.5, 29.0], "elements": "Si O Si Si Si O O O O Si O O Si O O O O O Si O O Si O O Si Si O Si O Si O O O O Si O O Si O Si O O O Si Si O Si Si Si O Si O O O Si O O O O O O O O Si O O O O O Si O O O Hf Hf Hf Hf Hf Hf O Hf O Hf O O O O O Hf Hf O O O O Hf O O O Hf O O O O O Hf O O O O Hf Hf Hf Hf O O O O O O O O Hf O Hf O O O Hf O O O O Hf O O O O Hf O Hf O O Hf O Li Li O O O Y O O O O O O Y Y Y Y O Y", "tags": "111101100011101111100011001001100010010001111001001111000110010000110111121221211111212122211222211112121211212212112211112112211122112222221222111111111111111111", "positions_angstrom": [[7.204, 3.201, 16.334], [9.325, 9.764, 12.52], [3.648, 4.866, 14.174], [4.47, 7.885, 10.141], [8.864, 7.868, 6.569], [10.39, 1.426, 12.204], [0.852, 4.908, 15.076], [5.533, 2.681, 6.906], [7.373, 4.471, 6.266], [2.384, 2.802, 9.122], [7.417, 3.976, 17.777], [9.249, 3.859, 10.463], [5.779, 4.437, 11.776], [10.433, 10.126, 8.797], [5.106, 0.866, 13.307], [8.808, 0.936, 10.117], [8.852, 7.986, 10.532], [3.251, 1.598, 9.895], [7.682, 7.469, 9.575], [9.747, 3.645, 5.617], [7.304, 3.575, 8.71], [9.928, 2.061, 5.997], [5.111, 5.069, 13.311], [0.756, 5.601, 10.517], [4.35, 5.27, 9.026], [6.373, 3.944, 7.417], [3.795, 9.358, 9.837], [0.784, 9.171, 7.785], [3.167, 4.187, 8.907], [1.429, 2.321, 18.461], [0.42, 3.936, 12.54], [6.188, 0.344, 5.887], [8.029, 0.079, 7.733], [1.421, 7.861, 8.47], [0.294, 4.13, 10.904], [2.064, 2.247, 7.658], [4.922, 0.519, 8.24], [6.003, 1.331, 12.066], [10.311, 8.581, 6.648], [8.949, 4.845, 6.399], [3.718, 6.763, 9.106], [10.395, 10.154, 14.95], [3.588, 6.054, 15.258], [8.485, 4.552, 9.241], [4.328, 0.383, 9.706], [1.906, 10.106, 7.102], [2.13, 1.106, 6.525], [9.007, 0.687, 11.73], [5.07, 1.144, 6.74], [5.334, 5.141, 7.757], [6.794, 5.338, 13.897], [4.119, 7.592, 11.694], [5.561, 0.537, 10.748], [7.674, 5.847, 9.708], [7.746, 10.481, 6.127], [3.649, 1.097, 5.942], [9.071, 6.394, 5.894], [5.128, 5.037, 10.474], [7.234, 4.88, 12.39], [9.815, 1.931, 7.626], [0.899, 1.515, 5.526], [5.578, 2.882, 11.818], [9.45, 4.824, 7.956], [9.256, 0.728, 8.565], [8.181, 7.773, 8.054], [7.981, 8.925, 5.687], [2.508, 5.373, 13.11], [7.59, 1.224, 12.354], [8.751, 1.072, 5.41], [0.857, 5.181, 13.458], [6.108, 7.916, 9.839], [1.141, 3.009, 10.096], [4.612, 4.408, 17.572], [7.032, 9.178, 23.161], [3.878, 2.831, 16.728], [8.782, 6.594, 22.062], [5.28, 1.342, 22.06], [3.64, 0.349, 19.25], [5.28, 6.591, 22.063], [7.013, 6.897, 17.889], [6.835, 9.777, 19.605], [10.236, 9.291, 17.733], [4.821, 0.182, 15.086], [6.715, 10.119, 15.289], [1.779, 10.472, 23.53], [2.248, 9.398, 19.063], [0.035, 5.185, 21.583], [1.646, 6.892, 20.087], [0.031, 9.18, 23.162], [1.78, 6.592, 22.067], [0.027, 10.434, 21.578], [3.226, 2.506, 18.832], [1.634, 1.198, 19.914], [3.529, 10.429, 21.576], [0.031, 3.928, 23.164], [7.032, 2.455, 21.772], [1.778, 2.778, 23.587], [5.731, 3.777, 19.867], [6.904, 5.323, 19.168], [2.96, 7.799, 17.207], [0.419, 1.123, 17.864], [8.782, 8.029, 23.589], [0.632, 3.541, 19.188], [5.28, 10.47, 23.532], [8.927, 7.734, 18.013], [0.032, 7.71, 21.772], [4.88, 9.062, 19.302], [5.85, 2.232, 16.279], [8.779, 10.471, 23.536], [3.313, 7.633, 19.107], [8.782, 1.342, 22.061], [3.531, 9.178, 23.16], [0.388, 5.459, 19.38], [1.78, 8.032, 23.59], [7.338, 9.672, 17.751], [4.987, 6.308, 19.782], [7.033, 10.428, 21.576], [3.53, 7.704, 21.774], [3.751, 0.582, 17.083], [8.626, 8.149, 16.013], [1.265, 7.794, 15.258], [1.819, 6.254, 16.418], [0.03, 2.462, 21.769], [0.885, 0.063, 13.264], [2.418, 5.485, 18.376], [7.032, 7.705, 21.773], [8.778, 5.22, 23.533], [3.948, 4.386, 19.472], [8.837, 6.035, 19.688], [7.008, 4.346, 15.131], [5.281, 2.778, 23.586], [3.527, 5.177, 21.58], [10.309, 10.403, 19.452], [5.527, 0.976, 19.874], [7.028, 5.179, 21.578], [3.53, 2.455, 21.772], [5.279, 5.22, 23.536], [3.529, 3.927, 23.163], [8.782, 2.779, 23.589], [1.778, 1.344, 22.058], [2.572, 10.494, 14.484], [5.281, 8.029, 23.587], [7.031, 3.926, 23.161], [1.78, 5.221, 23.543], [6.925, 2.331, 19.649], [0.151, 3.27, 15.956], [0.026, 6.493, 13.076], [8.546, 2.347, 16.067], [8.657, 0.991, 19.857], [9.482, 8.075, 13.995], [1.401, 8.904, 12.351], [10.5, 6.394, 17.624], [4.544, 8.742, 14.976], [8.735, 8.822, 19.778], [1.808, 2.909, 16.921], [3.628, 3.405, 14.795], [3.058, 7.94, 13.517], [0.509, 7.679, 10.465], [8.636, 0.16, 16.236], [6.402, 8.031, 15.998], [7.135, 6.846, 14.226], [1.684, 9.666, 16.497]]}, "structure_after_r2SCAN": {"cell_angstrom": [10.5, 10.5, 29.0], "elements": "Si O Si Si Si O O O O Si O O Si O O O O O Si O O Si O O Si Si O Si O Si O O O O Si O O Si O Si O O O Si Si O Si Si Si O Si O O O Si O O O O O O O O Si O O O O O Si O O O Hf Hf Hf Hf Hf Hf O Hf O Hf O O O O O Hf Hf O O O O Hf O O O Hf O O O O O Hf O O O O Hf Hf Hf Hf O O O O O O O O Hf O Hf O O O Hf O O O O Hf O O O O Hf O Hf O O Hf O Li Li O O O Y O O O O O O Y Y Y Y O Y", "tags": "111101100011101111100011001001100010010001111001001111000110010000110111121221211111212122211222211112121211212212112211112112211122112222221222111111111111111111", "positions_angstrom": [[7.157, 3.503, 16.196], [9.308, 9.954, 12.41], [3.634, 5.126, 13.935], [4.467, 7.902, 10.089], [8.864, 7.868, 6.569], [10.259, 1.674, 12.138], [0.802, 5.229, 14.845], [5.533, 2.681, 6.906], [7.373, 4.471, 6.266], [2.384, 2.802, 9.122], [7.341, 4.214, 17.676], [9.215, 3.835, 10.44], [5.858, 4.534, 11.678], [10.433, 10.126, 8.797], [4.952, 1.197, 13.187], [8.742, 1.013, 10.068], [8.804, 8.023, 10.561], [3.239, 1.597, 9.906], [7.669, 7.492, 9.569], [9.747, 3.645, 5.617], [7.304, 3.575, 8.71], [9.928, 2.061, 5.997], [5.145, 5.235, 13.16], [0.692, 5.597, 10.36], [4.35, 5.27, 9.026], [6.373, 3.944, 7.417], [3.764, 9.365, 9.801], [0.784, 9.171, 7.785], [3.167, 4.187, 8.907], [1.284, 2.704, 18.137], [0.382, 4.076, 12.469], [6.188, 0.344, 5.887], [8.029, 0.079, 7.733], [1.421, 7.861, 8.47], [0.26, 4.146, 10.82], [2.064, 2.247, 7.658], [4.922, 0.519, 8.24], [5.949, 1.459, 11.965], [10.311, 8.581, 6.648], [8.949, 4.845, 6.399], [3.718, 6.763, 9.106], [10.39, 10.466, 14.764], [3.501, 6.344, 14.986], [8.474, 4.564, 9.224], [4.307, 0.381, 9.687], [1.906, 10.106, 7.102], [2.13, 1.106, 6.525], [8.926, 0.866, 11.668], [5.07, 1.144, 6.74], [5.334, 5.141, 7.757], [6.796, 5.564, 13.746], [4.144, 7.667, 11.66], [5.534, 0.518, 10.746], [7.684, 5.865, 9.714], [7.746, 10.481, 6.127], [3.649, 1.097, 5.942], [9.071, 6.394, 5.894], [5.159, 5.179, 10.442], [7.298, 4.933, 12.335], [9.815, 1.931, 7.626], [0.899, 1.515, 5.526], [5.628, 2.994, 11.572], [9.45, 4.824, 7.956], [9.256, 0.728, 8.565], [8.181, 7.773, 8.054], [7.981, 8.925, 5.687], [2.507, 5.531, 12.838], [7.516, 1.347, 12.337], [8.751, 1.072, 5.41], [0.876, 5.398, 13.216], [6.098, 7.943, 9.797], [1.137, 2.997, 10.096], [4.534, 4.803, 17.331], [6.892, 9.631, 22.834], [3.827, 3.189, 16.506], [8.642, 7.047, 21.735], [5.14, 1.795, 21.732], [3.524, 0.761, 18.965], [5.14, 7.045, 21.736], [6.903, 7.202, 17.554], [6.741, 10.246, 19.271], [10.15, 9.617, 17.497], [4.694, 0.456, 14.931], [6.607, 10.425, 15.034], [1.639, 10.926, 23.203], [2.142, 9.803, 18.777], [-0.105, 5.638, 21.255], [1.518, 7.293, 19.758], [-0.109, 9.634, 22.834], [1.64, 7.045, 21.739], [-0.113, 10.888, 21.25], [3.087, 2.916, 18.573], [1.478, 1.615, 19.6], [3.389, 10.883, 21.248], [-0.109, 4.382, 22.836], [6.892, 2.908, 21.444], [1.638, 3.232, 23.26], [5.562, 4.195, 19.653], [6.758, 5.71, 18.899], [2.859, 8.121, 16.955], [0.295, 1.482, 17.544], [8.642, 8.483, 23.262], [0.427, 3.912, 18.823], [5.14, 10.924, 23.205], [8.794, 8.111, 17.75], [-0.108, 8.164, 21.444], [4.779, 9.499, 19.015], [5.8, 2.555, 16.15], [8.639, 10.924, 23.209], [3.222, 8.064, 18.841], [8.642, 1.796, 21.734], [3.391, 9.632, 22.833], [0.254, 5.832, 19.068], [1.64, 8.485, 23.263], [7.295, 9.961, 17.447], [4.864, 6.743, 19.489], [6.893, 10.882, 21.249], [3.39, 8.158, 21.447], [3.658, 0.955, 16.854], [8.576, 8.48, 15.731], [1.155, 8.08, 15.018], [1.722, 6.554, 16.17], [-0.11, 2.916, 21.441], [0.866, 0.32, 13.066], [2.257, 5.782, 18.109], [6.892, 8.158, 21.445], [8.638, 5.674, 23.206], [3.794, 4.778, 19.206], [8.7, 6.47, 19.404], [6.968, 4.713, 15.082], [5.141, 3.232, 23.258], [3.387, 5.631, 21.253], [10.16, 10.811, 19.135], [5.402, 1.43, 19.545], [6.888, 5.632, 21.25], [3.39, 2.909, 21.445], [5.139, 5.673, 23.208], [3.389, 4.38, 22.836], [8.642, 3.233, 23.262], [1.638, 1.797, 21.731], [2.524, 10.76, 14.307], [5.141, 8.483, 23.259], [6.891, 4.38, 22.834], [1.64, 5.675, 23.215], [6.791, 2.806, 19.209], [0.041, 3.525, 15.625], [0.121, 6.732, 12.766], [8.488, 2.667, 15.851], [8.492, 1.404, 19.516], [9.528, 8.266, 13.767], [1.37, 9.145, 12.191], [10.375, 6.758, 17.329], [4.467, 9.018, 14.786], [8.587, 9.236, 19.521], [1.73, 3.244, 16.615], [3.587, 3.679, 14.586], [3.009, 8.206, 13.348], [0.467, 7.688, 10.42], [8.542, 0.462, 15.87], [6.364, 8.302, 15.646], [7.149, 7.089, 13.943], [1.565, 9.984, 16.276]]}, "run_times": ["melt and quench of 2 cells with the learned potential PET-MAD, 64 runs (162 atoms): 1,920 to 5,790 s each on 4 vCPUs (AMD EPYC, Intel Xeon).", "r²SCAN relaxation, 128 runs (162 atoms): 92 to 1,271 s each on 16 vCPUs (AMD EPYC, Intel Xeon).", "HSE06 single point, 4 runs (162 atoms): 438 to 804 s each on 16 vCPUs (AMD EPYC, Intel Xeon)."]}